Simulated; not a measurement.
{"formula": "BaO2", "space_group": "I4/mmm", "property": "dielectric response", "method": {"name": "r²SCAN perturbation theory, at 0 K", "program": "dft", "known_error": "In our tests against measurements, in r²SCAN, electronic permittivities of main-group and closed-shell compounds were typically 4% too high (65 crystals), and static ones under 20 were 4% off (85, mostly measured at room temperature)."}, "notes": ["The indices and the reflectance, at normal incidence, hold well below the gap and above the vibrations, and the polarisability is by Clausius and Mossotti's relation. A single permittivity is a mean over directions, and the single index and the reflectance follow from the mean electronic permittivity. The principal indices are listed lowest first, and the birefringence is their spread.", "Tensors have x along a and y in the plane of a and b, and a Born tensor is that of the atom at its site's listed position, with a row for each direction of the field.", "The listed frequencies are harmonic, at Γ and transverse, with each degenerate set given once. Stability away from Γ wasn't calculated.", "The remaining notes are on the crystal's structure and ground state.", "The gap in r²SCAN is typically 20 to 30% too narrow, by our tests."], "caution": "The crystal's structure or ground state is in some doubt; see the notes after the results.", "structure": {"cell": {"a": 3.81, "c": 6.858}, "sites": [["Ba", "2a", 0, 0, 0], ["O", "4e", 0, 0, 0.3921]], "relaxed_in": "r²SCAN", "starting_structure": "a measured one from the Crystallography Open Database"}, "values": {"static_permittivity": 14.0, "electronic_permittivity": 3.36, "ionic_permittivity": 10.6, "refractive_index": 1.83, "principal_refractive_indices": [1.809, 1.809, 1.878], "birefringence": 0.069, "reflectance_below_the_gap": 0.086, "electronic_polarisability_Å3_per_formula_unit": 5.23, "static_permittivity_tensor": [[14.5, 0, 0], [0, 14.5, 0], [0, 0, 13.0]], "electronic_permittivity_tensor": [[3.27, 0, 0], [0, 3.27, 0], [0, 0, 3.53]], "born_charges_e": [{"site": "Ba", "mean": 2.85, "tensor": [[2.9, 0, 0], [0, 2.9, 0], [0, 0, 2.77]]}, {"site": "O", "mean": -1.43, "tensor": [[-1.45, 0, 0], [0, -1.45, 0], [0, 0, -1.38]]}], "infrared_active_frequencies_cm-1": [169, 176], "permittivity_that_each_adds": [7.49, 3.15], "other_optical_frequencies_cm-1": [187, 908], "highest_polar_longitudinal_frequency_cm-1": 355}, "measured": ["The measured highest Raman-active phonon that isn't an LO mode is 843 cm⁻¹, by Raman scattering (de Waal et al., Journal of Raman Spectroscopy, 1998).", "A measured frequency includes anharmonicity, which a harmonic one leaves out, and a mode that the measurement doesn't see can lie higher.", "Measured: refractive index 1.775 (at 589 nm, middle principal value).", "Measured: refractive index 1.85 (at 589 nm, greatest principal value).", "Measured: static permittivity 10.7 (298 K, at 2 MHz)."], "ground_state": {"method": "r²SCAN", "program": "dft", "energy_above_hull_meV_per_atom": 0, "magnetic_order": "none"}, "notes_on_the_results": {"notes": ["Of the 10.6 that the ions add to the mean permittivity, 7.49 comes from the vibration at 169 cm⁻¹ (kinetic energy 81% O and 19% Ba) and 3.15 from that at 176 cm⁻¹ (81% O and 19% Ba). The polar vibrations' mean frequency, weighted by what each adds and taken over inverse squares, is 171 cm⁻¹.", "The lowest optical vibration's kinetic energy is 81% O and 19% Ba, and the highest one's 100% O.", "The structure's symmetry forbids piezoelectricity.", "The remaining notes are on the crystal's structure and ground state.", "Learned potentials relaxed some other structures of this formula and put them higher, and DFT didn't calculate them, so one may still be lower."]}, "run_times": {"this_property": ["r²SCAN DFPT Γ-point phonons, permittivity and Born charges with their ground state (3 atoms, 7×7×7 k-mesh): 42 s on 4 vCPUs (Intel Xeon)."]}}